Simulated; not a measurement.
{"formula": "SrScRh2", "space_group": "P4/mmm", "property": "electric field gradients and quadrupole couplings", "method": {"name": "r²SCAN", "program": "dft", "known_error": "In our tests on 74 crystals, 83 quadrupole couplings of various elements lay typically 10% from the measured ones, and within 25% four times in five, though small ones can be far off."}, "notes": ["The gradients are for atoms at rest. Vzz is the tensor's principal value of largest size. A coupling is the size of eQVzz/h, for the isotope's tabulated quadrupole moment Q (Stone, IAEA, INDC(NDS)-0833, 2021)."], "caution": "Some of these results are doubtful; see the notes after them.", "structure": {"cell": {"a": 3.294, "c": 7.201}, "sites": [["Sr", "1a", 0, 0, 0], ["Sc", "1b", 0, 0, 0.5], ["Rh", "2h", 0.5, 0.5, 0.295]], "relaxed_in": "r²SCAN", "starting_structure": "a calculated one from the Alexandria database"}, "values": {"sites": {"Sr": {"Vzz_1e21_V_per_m2": -7.24, "asymmetry": 0.0, "isotope": "87Sr", "quadrupole_coupling_size_MHz": 53.4, "highest_NQR_line_MHz": 8.9}, "Sc": {"Vzz_1e21_V_per_m2": 1.04, "asymmetry": 0.0, "Vzz_axis": "along c", "isotope": "45Sc", "quadrupole_coupling_size_MHz": 5.53, "highest_NQR_line_MHz": 1.19}, "Rh": {"Vzz_1e21_V_per_m2": 0.8, "asymmetry": 0.0}}}, "ground_state": {"method": "r²SCAN", "program": "dft", "energy_above_hull_meV_per_atom": 99, "magnetic_order": "none"}, "notes_on_the_results": {"notes": ["At Sr and Rh, a coarser mesh of k-points may change the gradient by up to a quarter, or by 0.04 × 10²¹ V/m² where it is small."]}, "run_times": {"this_property": ["r²SCAN single point with electric field gradients (4 atoms, 12,672 k-points): 9 s on 16 vCPUs (AMD EPYC).", "r²SCAN single point with electric field gradients (4 atoms, 5,054 k-points): 31 s on 4 vCPUs (Intel Xeon).", "Together these used 4.5 vCPU-minutes."]}}